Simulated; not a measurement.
{"material": "amorphous In₄₈Ga₃₆Sn₁₆ oxide", "nominal_atomic_percent": {"Ga": 13.95, "In": 18.6, "O": 61.24, "Sn": 6.2}, "how_its_cells_were_made": "The learned potential PET-MAD-S 1.6 cooled 6 melts of about 98 atoms (starting temperature 3100 to 3700 K) at 69 to 81 K/ps, with its pressure corrected to DFT's, to 45% of their starting temperature, and then to 300 K in a few ps. VASP, in r²SCAN+rVV10 without spin, then relaxed each glass's atoms and volume at 0 K. Springs kept the hot anions from pairing. So fast a quench leaves more disorder than a real glass has, and the composition may really crystallise or unmix.", "cell": "Number 5 of 6. One cell's values scatter about the glass's.", "atoms_in_the_cell": {"Ga": 14, "In": 18, "O": 60, "Sn": 6}, "structure": {"method": "A learned potential's quench, last relaxed in r²SCAN+rVV10 by our DFT code.", "cubic_cell_side_angstrom": 10.804, "positions_angstrom": {"Ga": [[0.87, 4.69, 1.33], [2.32, 2.36, 7.32], [3.4, 0.58, 5.31], [2.78, 6.39, 3.4], [3.3, 8.48, 5.08], [5.09, 6.64, 9.5], [1.12, 7.76, 0.93], [7.22, 7.9, 0.57], [2.02, 5.28, 9.22], [9.69, 1.44, 8.04], [5.85, 5.04, 4.02], [7.47, 10.72, 2.39], [0.75, 10.29, 5.6], [6.78, 2.31, 3.84]], "In": [[9.44, 6.61, 9.74], [0.32, 7.42, 6.62], [7.15, 1.63, 10.26], [9.79, 1.79, 4.76], [4.43, 8.58, 1.68], [10.05, 10.07, 0.16], [7.86, 6.68, 7.01], [1.57, 10.77, 2.57], [1.2, 1.87, 10.18], [9.55, 2.48, 1.52], [7.73, 10.44, 6.07], [4.57, 0.39, 9.18], [9.81, 8.71, 3.57], [1.91, 9.68, 8.72], [6.71, 7.85, 3.9], [10.13, 4.44, 7.21], [4.44, 1.24, 1.71], [3.96, 5.4, 6.71]], "O": [[4.54, 8.02, 3.68], [4.02, 5.43, 4.48], [6.66, 8.97, 2.0], [5.47, 5.0, 10.24], [4.16, 1.78, 6.65], [8.77, 8.51, 10.63], [2.3, 9.94, 4.39], [9.82, 6.04, 5.71], [0.23, 9.04, 1.98], [0.11, 3.44, 0.18], [2.48, 4.92, 0.16], [2.13, 4.65, 2.85], [3.98, 9.26, 8.77], [8.47, 1.65, 3.17], [1.86, 7.21, 4.76], [0.71, 5.82, 8.12], [2.49, 0.89, 8.77], [7.83, 6.17, 0.37], [8.05, 9.84, 3.95], [4.21, 7.43, 6.35], [5.99, 0.83, 3.0], [1.71, 1.07, 6.07], [6.97, 8.5, 5.99], [6.28, 10.61, 7.77], [10.23, 4.24, 2.67], [7.95, 2.0, 8.34], [0.96, 8.83, 10.27], [9.47, 7.76, 7.95], [1.62, 9.07, 6.85], [7.11, 5.96, 5.05], [8.39, 0.46, 0.83], [9.33, 3.61, 5.4], [8.69, 7.02, 3.18], [5.42, 7.84, 0.03], [0.34, 0.92, 1.15], [2.67, 7.33, 1.8], [7.42, 4.08, 3.18], [5.74, 4.39, 6.94], [7.07, 1.66, 5.61], [3.51, 6.23, 8.65], [5.84, 6.03, 2.42], [2.74, 3.56, 8.76], [5.35, 2.38, 9.14], [7.91, 3.25, 0.46], [9.61, 0.51, 6.45], [3.02, 2.07, 0.4], [6.25, 7.32, 8.27], [3.1, 1.61, 3.62], [8.59, 5.17, 8.36], [5.64, 0.37, 0.14], [2.47, 3.87, 6.04], [3.29, 10.28, 1.51], [0.27, 2.7, 7.87], [4.44, 9.93, 5.74], [0.04, 0.29, 3.96], [5.22, 3.28, 4.25], [5.19, 3.27, 1.31], [10.56, 0.44, 9.3], [0.17, 6.26, 0.5], [10.26, 8.94, 5.49]], "Sn": [[4.04, 3.61, 10.43], [3.19, 3.53, 4.19], [5.32, 8.85, 7.26], [6.05, 2.47, 7.18], [6.69, 4.71, 1.13], [9.01, 5.18, 4.04]]}}, "density": {"method": "The volume that VASP's r²SCAN+rVV10 gave after the learned potential's quench.", "known_error": "It was 4% from the measured density (root mean square) in 45 oxide glasses and dense films.", "g_per_cm3": 6.21}, "thermal_conductivity": {"method": "Calculated by the harmonic theory of Allen and Feldman, in r²SCAN+rVV10 without spin, by our plane-wave PAW DFT code. That relaxed the cell's atoms again at its volume, to 0.003 eV/Å, and found its force constants by perturbation theory, at 500 eV and Γ. They were interpolated to 4×4×4 wavevectors, with the long-ranged forces of the Born charges. A mode's diffusivity sums its couplings to the others by the heat flux, and we gave that sum's delta function a Gaussian's standard deviation of 1.1 meV, which is four spacings of the lower half of the modes. The modes have Bose–Einstein statistics, and the structure is frozen at every temperature. Anharmonicity, the long free paths of sound waves, any electrons' heat and a film's interfaces are left out.", "known_error": "It usually reads low, and it failed its check on films. For about 55 bulk oxide glasses at room temperature, it gave a median 0.8 of the measured value, and 0.65 to 1.1 for eight in ten. About a quarter of those were measured as diffusivities, which we multiplied by our own heat capacities. For 19 oxide and nitride films the median was 0.8 too, but that range was 0.5 to 1.6, and it predicted the changes between one laboratory's films no better than assuming none. In–Zn and In–Ga–Zn oxides read 0.45 to 0.75, and no oxide of Hf or Zr could be checked. Other temperatures are nearly unchecked, and the cold values can be much lower still, as Si₃N₄'s was at 100 K.", "cautions": ["Some of these results are doubtful; see the notes after them."], "at_300_k_w_per_m_k": 0.749, "along_x_y_and_z_at_300_k_w_per_m_k": [0.716, 0.804, 0.729], "by_temperature_w_per_m_k": {"100 K": 0.417, "150 K": 0.548, "200 K": 0.64, "250 K": 0.704, "300 K": 0.749, "400 K": 0.805, "500 K": 0.835, "600 K": 0.853}, "notes_on_the_results": {"cautions": ["In this cell, some interpolated modes away from Γ are imaginary, and are left out."]}}, "dielectric_response": {"method": "Perturbation theory in r²SCAN+rVV10 by our DFT code, on a shifted 2×2×2 mesh, with the ions' part from the harmonic modes at Γ. One soft mode can dominate that part in a cell.", "known_error": "These weren't themselves checked against measurements. In 356 oxide cells both constants were a median 2% above those of a method in VASP, whose static constant erred by about 25% against measured oxides. That one was 1.6 to 1.8 times too high for five of nine films with much La or Zr, and only 0.4 to 0.6 of the four highest measured constants, those of Nb₂O₅, SrTa₂O₆, LaLuO₃ and a bismuth borate.", "electronic_dielectric_constant": 4.11, "static_dielectric_constant": 15.3, "mean_born_charges_e": {"Ga": 3.01, "In": 3.23, "O": -2.07, "Sn": 3.97}}, "run_times": ["r²SCAN+rVV10 relaxation, perturbation theory with a field and Allen–Feldman sums in our DFT code (98 atoms): 770 s on 16 vCPUs (Intel Xeon)."]}